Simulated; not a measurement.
{"formula": "GeTe", "space_group": "R3m", "property": "the elastic constants, and the bulk, shear and Young's moduli, in a hybrid", "method": {"name": "small strains in a hybrid, starting from the crystal as relaxed in B3LYP", "program": "dft", "run_in": "B3LYP", "as_run": ["The DFT code strained the relaxed crystal in B3LYP. Its stresses are corrected for a coarse k-mesh by runs of r²SCAN."], "by_quantity": ["elastic constant C₁₁, elastic constant C₁₂, elastic constant C₁₃, elastic constant C₃₃, elastic constant C₄₄, elastic constant C₆₆: B3LYP; from a calculation that gave no moduli"], "in_general": "The crystal is strained slightly along each independent direction, in the hybrid that relaxed it and its own magnetic order. Each cell's atoms are relaxed on a coarse k-mesh, and r²SCAN's change of stress on a fine one corrects for that, except in a magnetic or correlated insulator, or where a strain nearly closes r²SCAN's gap. The moduli are Hill's means at 0 K. The DFT code relaxes the crystal and each strained cell's atoms, and gives the stresses. Our own scripts combine them and fit the constants."}, "notes": ["The DFT code strained the relaxed crystal in B3LYP. Its stresses are corrected for a coarse k-mesh by runs of r²SCAN."], "caution": "Some of these results are doubtful; see the notes after them.", "values": {"bulk_modulus_in_GPa": null, "shear_modulus_in_GPa": null, "Young's_modulus_in_GPa": null}, "structure": {"cell": {"a": 4.034, "c": 29.512}, "sites": [["Ge", "3a", 0, 0, 0], ["Te", "3a", 0, 0, 0.3849]], "relaxed_in": "B3LYP", "starting_structure": "a calculated one from the Materials Project"}, "notes_on_the_results": {"notes": ["Elastic constants in GPa (atoms relaxed under strains of about 1%, x along a and y in the plane of a and b): C₁₁ = 29.0, C₁₂ = 6.1, C₁₃ = 0.1, C₃₃ = 0.1, C₄₄ = 0.1, C₁₄ = 0.0.", "Hill's mean would give a bulk modulus of 4.0 GPa and a shear modulus of 3.0 GPa. Those may be far off, and don't count as results, since the strain ε₃ costs too little to tell whether the crystal is mechanically stable."], "on_the_method": {"caveats": ["Its layers, chains or molecules are all but unbound in this functional, so its volume probably depends on where the relaxation stopped."]}}, "run_times": {"this_calculation": ["r²SCAN relaxation in a fixed cell for the elastic constants, 5 runs (2 atoms, 147 k-points, cell with vacuum): from 10 s (4 steps) to 18 s (3 steps) on 4 vCPUs (AMD EPYC), summing to 66 s.", "B3LYP relaxation in a fixed cell for the elastic constants, 4 runs (2 atoms, 49 k-points, cell with vacuum): from 7 s (3 steps) to 11 s (1 step) on 16 vCPUs (AMD EPYC), summing to 33 s.", "r²SCAN single point for the elastic constants, 8 runs (2 atoms, cell with vacuum): from 4 s (49 k-points) to 6 s (147 k-points) on 4 vCPUs (AMD EPYC), summing to 39 s.", "Together these used 16 vCPU-minutes."]}}